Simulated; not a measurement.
{"formula": "CaMoSiO5", "space_group": "C2/c", "property": "effective masses", "method": {"name": "r²SCAN+U without spin–orbit coupling or phonons, as the bare bands' conductivity masses, averaged over each edge's carriers at 300 K", "program": "The DFT code and BoltzTraP2 26.3.1", "known_error": "We have no test on magnets, whose masses depend strongly on the functional and the U."}, "notes": ["A carrier's mass is the harmonic mean over directions.", "The distance to the next band is the least at one k-point, among the states within 0.1 eV of the edge.", "The moments are held in their order, which a real crystal may have lost at 300 K. Another order, even of nearly the same energy, can halve or double a heavy mass.", "Values are capped at 50 mₑ. A heavier mass is only rough, and the interpolation's noise can make it far too light.", "These masses can depend strongly on the U, and with the same U two codes differed by a quarter in one of our tests. Real carriers in such a crystal may hop as small polarons, which are left out.", "The remaining notes are on the crystal's structure and ground state.", "The gap in r²SCAN+U may be too narrow, but a U on Mo or W can also open a gap in a crystal that is really a metal.", "r²SCAN+U can choose the wrong magnetic order, or give one to a crystal that really has none."], "structure": {"cell": {"a": 6.664, "b": 8.866, "c": 7.207, "beta": 114.07}, "sites": [["Ca", "4e", 0, 0.3335, 0.25], ["Mo", "4a", 0, 0, 0], ["Si", "4e", 0, 0.681, 0.25], ["O", "4e", 0, 0.0755, 0.25], ["O", "8f", 0.109, 0.2167, 0.6261], ["O", "8f", 0.1786, 0.4346, 0.9099]], "relaxed_in": "r²SCAN+U (U = 2.7 eV on Mo)", "starting_structure": "a calculated one from the Alexandria database"}, "values": {"electron_mass_mₑ": 2.0, "electron_masses_by_direction_mₑ": {"at 2° from c": 0.75, "at 2° from the normal to the bc plane": 5.6, "along b": "over 50"}, "electron_density_of_states_mass_mₑ": 3.9, "effective_density_of_conduction_states_at_300_K_per_cm3": 2e+20, "distance_to_the_next_conduction_band_of_its_spin_eV": 1.05, "hole_mass_mₑ": 1.2, "hole_masses_by_direction_mₑ": {"along c": 0.42, "normal to the bc plane": 36, "along b": 38}, "hole_density_of_states_mass_mₑ": 8.8, "effective_density_of_valence_states_at_300_K_per_cm3": 6.6e+20, "distance_to_the_next_valence_band_of_its_spin_eV": 0.0}, "ground_state": {"method": "r²SCAN+U", "program": "dft", "energy_above_hull_meV_per_atom": 18, "magnetic_order": "antiferromagnetic"}, "notes_on_the_results": {"notes": ["Electrons: 0.75 mₑ at 2° from c, 5.60 at 2° from the normal to the bc plane and 230 along b, with a harmonic mean of 1.97. Their density-of-states mass, with all bands and valleys, is 3.95 mₑ. At the edge's own wavevector, the next band of its spin lies 1.23 eV higher. Among the states within 0.1 eV of the edge, that vertical distance falls to about 1.05 eV.", "The magnetic cell is twice as large as the crystal's primitive cell. That folds the bands, so the next band can be the same one, brought from another wavevector."]}, "run_times": {"this_property": ["r²SCAN+U single point with band energies, 7 runs (32 atoms, 120 k-points, spin-polarised): from 25 s (bands at 1 k-point) to 91 s (bands at 320 k-points) on 16 vCPUs (AMD EPYC), summing to 8.0 min.", "BoltzTraP2, band interpolation and Boltzmann transport (32 atoms, 8 bands, 824 irreducible k-points): 23 s on 4 vCPUs (Intel Xeon).", "Together these used 2.1 vCPU-hours."]}}